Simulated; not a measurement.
{"formula": "Tl2NpI4Br2", "space_group": "C2/m", "property": "magnetic ordering temperature, exchange couplings and magnons", "method": {"name": "r²SCAN+U (U = 1 eV on Np) fit to collinear orders' energies, with a classical Monte Carlo", "program": "The DFT code and UppASD 6.0.2", "known_error": "Our tests had too few crystals with such spins to give its error."}, "notes": ["The couplings are from the energies of collinear orders, with the relaxed crystal held. 14 runs were made, in cells of up to 36 atoms. The k-meshes have 9 to 18 points.", "The Curie–Weiss temperature is much rougher than an ordering temperature, and can have the wrong sign where couplings compete.", "With the same couplings, quantum spins S would have mean-field and Curie–Weiss temperatures (S + 1)/S times as large as these classical ones.", "With a U the couplings and magnons may still be too strong. Classical spins order too low, which can hide that in the temperature.", "The remaining notes are on the crystal's structure and ground state.", "The ground state's moments on neptunium are the spins alone, without the orbital moments that spin–orbit coupling brings. The real moments on neptunium, and their order, may be quite different, or they may vanish.", "r²SCAN+U can choose the wrong magnetic order, or give one to a crystal that really has none."], "caution": "Some of these results are doubtful; see the notes after them.", "structure": {"cell": {"a": 13.547, "b": 8.287, "c": 8.238, "beta": 125.72}, "sites": [["Tl", "4i", 0.2375, 0, 0.7218], ["Np", "2a", 0, 0, 0], ["I", "8j", 0.0514, 0.2538, 0.3024], ["Br", "4i", 0.2405, 0, 0.1429]], "relaxed_in": "r²SCAN+U (U = 1 eV on Np)", "starting_structure": "a calculated one from the Alexandria database"}, "values": {"neel_temperature_K": null}, "ground_state": {"method": "r²SCAN+U", "program": "dft", "energy_above_hull_meV_per_atom": 38, "magnetic_order": "antiferromagnetic"}, "notes_on_the_results": {"notes": ["Because of the f moments of Np, none of the figures below is given as a value.", "They are fitted to E = −Σ J e·e over pairs of unit vectors, so a positive J favours parallel spins. There are 4 couplings, out to 8.3 Å, which take in those of longer bonds. The fit misses the energies by 0.00 meV per spin, where those energies span 0.77 meV per spin. The spins are Np 3.0 μB, by the orders' net moments. Spin–orbit coupling is left out, and the functional describes the f moments of Np badly, so what follows may be far from the truth.", "The chief couplings in meV, each with the first atom's number of such neighbours and how their spins lie: Np–Np +0.01 (4 at 7.94 Å, half opposed), +0.01 (4 at 8.11 Å, half opposed), −0.07 (2 at 8.24 Å, opposed), −0.30 (2 at 8.29 Å, opposed).", "All of one atom's couplings add up to: Np +0.74 meV. In such a sum each counts as positive where it favours this order. In the model, parallel spins lie 0.71 meV per spin above this order, with the structure held.", "In the model this order is stable against every small turn, so no spiral, canting or other order lies lower.", "In a classical Monte Carlo (UppASD) it orders at 1.0 K, against 2.9 K in mean field. In one direction its order has next to no stiffness, since its layers or chains are hardly coupled or since couplings cancel, and a lone layer or chain of such spins never quite orders. So the Monte Carlo's figure is only an estimate: the temperature at which the order spreads across the finite sample that was simulated, or across one of its layers. Whether and where the real crystal orders would depend on its anisotropy and on quantum fluctuations, which are left out. The Curie–Weiss temperature is −2.6 K for these classical spins.", "Magnons, by UppASD's linear spin-wave theory without anisotropy: their band is 0.51 meV wide, and long waves travel at 0.54 km/s in the fastest direction. The long waves' speed in the slowest direction couldn't be settled. But the long waves depend too much on distant couplings for that to be given as a value.", "The remaining notes are on the crystal's structure and ground state.", "The spins lie 7.9 Å or more apart and hardly couple, so they would be paramagnetic at all but the lowest temperatures."]}, "run_times": {"this_property": ["r²SCAN+U single point, 10 runs (spin-polarised): from 29 s (18 atoms, 18 k-points) to 4.5 min (36 atoms, 12 k-points) on 16 vCPUs (Intel Xeon), summing to 16 min.", "r²SCAN+U single point, 4 runs (18 atoms, 15 k-points, spin-polarised): 68 s to 3.1 min each on 4 vCPUs (Intel Xeon), summing to 7.8 min.", "UppASD, classical Heisenberg Monte Carlo temperature scan with the model's ground state and spin waves (2 spins and 12 couplings per cell, supercells of some thousands of spins): 27 s on 16 vCPUs (AMD EPYC).", "Together these used 5.0 vCPU-hours."]}}